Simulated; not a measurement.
{"formula": "KH4F5", "space_group": "I4_1/a", "property": "point defect", "of": {"defect": "F vacancy", "site": ["F", "4b", 0, 0.25, 0.625]}, "method": {"name": "HSE06 supercell at one k-point, with the atoms held where r²SCAN left them after a search in PBEsol, and corrected for its size", "program": "VASP 6.6.1, with our DFT code for the band gap and the permittivities, and pydefect 0.10.1 for the correction", "known_error": "Seven anion vacancies' levels were 0.5 eV from measured ones on average."}, "notes": ["Charges from +1 to −1 were calculated, in a supercell of 100 atoms whose images lie 11.7 Å apart. There, at one mean-value k-point, away from Γ, VASP relaxed nine defect structures with PBEsol, and then, with r²SCAN, the best at each charge that the defect held. A relaxation stops, often at its first step in the second functional, once it is predicted to gain under 4 meV more in the first or 8 meV in the second, and that gain is counted. One that runs out of steps may have up to 50 meV left. The size correction (after Kumagai and Oba) uses a static permittivity of 3.5 to 3.9 by axis. Of two sites it is on the one that is lowest at a charge of +1, by 0.19 eV in PBEsol. Its other charges were started only there, and on another site its levels may differ.", "The remaining notes are on the crystal's structure and ground state.", "The gap of a halide in r²SCAN is typically 25 to 35% too narrow, by our tests."], "caution": "Some of these results are doubtful; see the notes after them.", "values": {"host_band_gap_eV": 9.95, "stable_charges": [1, -1], "transition_levels": [{"charges": "+1/-1", "above_valence_band_eV": 7.08, "below_conduction_band_eV": 2.87}]}, "structure": {"origin_choice": 2, "cell": {"a": 6.215, "c": 12.791}, "sites": [["K", "4a", 0, 0.25, 0.125], ["H", "16f", 0.1218, 0.0961, 0.6885], ["F", "4b", 0, 0.25, 0.625], ["F", "16f", 0.2045, 0.4927, 0.2714]], "relaxed_in": "r²SCAN", "starting_structure": "a measured one from the Crystallography Open Database"}, "ground_state": {"method": "r²SCAN", "program": "our DFT code", "energy_above_hull_meV_per_atom": 0, "magnetic_order": "none"}, "notes_on_the_results": {"notes": ["VASP then ran HSE06 on three of the defect's structures and on the perfect cell, with the atoms held. Those are the states that were stable in r²SCAN or might become so, and the hybrid hasn't tested any other charge. The valence-band top is the perfect cell's highest level, moved by r²SCAN's step from its k-point to the true top, and the gap of 9.9 eV is HSE06's by our DFT code.", "As the Fermi level rises through the gap, the defect's charge goes from +1 to −1. (+1/−1) lies 7.08 eV above the valence-band top and 2.87 eV below the conduction-band bottom. It takes more than one electron at once (negative U), and there the charge 0 lies 1.22 eV higher.", "Counting from the valence-band top, the study from r²SCAN's energies, in the same gap, has (+1/−1) at 6.89 eV.", "At a charge of +1, one H atom nearby moves 1.0 Å, and then has 1 F at 0.96 Å, while 3 other H atoms move 1.0 Å. At a charge of −1, one H atom nearby moves 1.8 Å, into the empty site, and then has 3 H at 1.16 to 1.21 Å, while one other H atom moves 1.5 Å towards the site.", "At a charge of −1 it has in effect become H on F's site beside a vacancy of H. No barrier to that change was calculated, so a plain vacancy may persist, with other levels. Only the nearest neighbours are listed, so longer bonds may be left out.", "HSE06 often makes so wide a gap too narrow, by a few tenths of an eV or, in the widest, by over 2 eV, so levels may lie further from one edge or both than is given, and one just inside the true gap may be missed.", "The remaining notes are on the crystal's structure and ground state.", "Its volume ends 8% smaller than in the measured structure from which it began, which is beyond the usual error."]}, "run_times": {"this_property": ["Our DFT code, r²SCAN single point, 2 runs (20 atoms): 7 s (36 k-points) and 15 s (144 k-points) on 4 vCPUs (AMD EPYC).", "Our DFT code, HSE06 single point with band energies (20 atoms, 3×3×3 k-mesh, bands at 1 k-point): 23 s on 16 vCPUs (AMD EPYC).", "Our DFT code, r²SCAN single point with band energies (20 atoms, 75 k-points, bands at 4 k-points): 7 s on 4 vCPUs (AMD EPYC).", "Our DFT code, r²SCAN DFPT Γ-point phonons, permittivity and Born charges with their ground state (20 atoms, 36 k-points, further k-points of its own for the field's response): 20 s on 16 vCPUs (AMD EPYC).", "pydefect, finite-size charge corrections, 10 runs: 2 to 4 s each on 4 vCPUs, summing to 24 s.", "Its runs, timed or not, include those on the perfect crystal, and the semilocal search for the defect's structures."]}}